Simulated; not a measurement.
{"material": "amorphous SiO₂/largely crystalline HfO₂ with an oxide layer of Nb, at 3.6×10¹⁴ cations/cm²", "family": "thinner and thicker dipole layers between amorphous silica and largely crystalline hafnia", "design": {"dopant": "Nb", "codopant": null, "share": 50, "cations": 4}, "added_cations_1e14_per_cm2": {"Nb": 3.63}, "method": "Learned potentials made this structure. NEP89 quenched the two films, and PET-MAD relaxed them, and then, with every mass set to 25 u, melted the middle of the stack at 5000 K, held it at 3200 K for 4.5 ps, cooled it to 1400 K in 9 ps and then to 100 K, and relaxed it. r²SCAN at 500 eV (PAW, Γ point, dipole correction) then relaxed it for up to 12 steps, towards 0.12 eV/Å. Atoms tagged 0 stayed where the potentials put them, and those tagged 2 moved as one body. The undoped stacks' and crystalline oxides' values were calculated beforehand in the DFT code, with the same PAW files. A threshold shift is the vacuum step of a blank, which is the same stack with a layer of HfO₂, less this stack's. The blank's layer has as many cations as this one. What HSE06 adds to the blank is taken from a blank with eight. No cell was tested for whether bonds still join the silica to the hafnia.", "check_against_measurements": "At this dose the method failed its check. With La, Al and Y, mean shifts from the blank were 0.165 V off, where predicting no shift gives 0.166, though the three came out in the measured order. From the stack with no layer, which wasn't the check's zero, they were 0.05 V off. The measured values were interpolated or scaled from other doses, and the other elements and quantities are unchecked at this one. No measured shift was compared for Nb.", "limits": "There is no silicon channel, gate metal or fixed charge, and the layer was put at the interface by hand. The potentials have no explicit long-range electrostatics. PET-MAD's energies favour large dipoles more than r²SCAN's do, so it probably exaggerates differences between layers. The slab's free faces can set its gap. The melt's height is fixed by an assumed volume for each oxide, which the added thickness mostly repeats.", "note": "This is one small glass. Its step scatters from glass to glass by 0.6 to 1.2 V, depending on the layer, so only the mean of many is a prediction. A state's shares are as the DFT code divides it among the atoms, and another division would give other shares.", "zero_of_the_shifts": "The blank only adds HfO₂ to HfO₂, which should shift nothing, yet its vacuum step lies 0.21 ± 0.05 V from that of the stack with no layer, for an unknown cause. So the zero of these shifts is unsure by about that much, and those from the blank were mostly more negative than the measured ones.", "threshold_shift_of_all_cells_V": {"mean": -0.245, "standard_error": 0.067, "cells": 128, "mean_from_the_stack_with_no_layer": -0.032}, "r2SCAN": {"vacuum_step_hafnia_less_silica_eV": -2.107, "slab_gap_eV": 3.264, "highest_filled_state_shares": {"O": 0.95, "Si": 0.0, "Hf": 0.03, "Nb": 0.01}, "lowest_empty_state_shares": {"O": 0.33, "Si": 0.0, "Hf": 0.08, "Nb": 0.6}, "threshold_shift_V": -0.264, "largest_force_left_eV_per_angstrom": 0.099, "dopants": {"Nb": {"effective_coordination_number": 4.67, "oxygen_bond_angstrom": 1.913, "share_of_its_oxygens_on_Si": 0.33, "share_of_its_oxygens_on_Hf": 0.61}}, "Si_O_Si_bridges": 42, "oxygens_on_one_Si": 12, "O_O_bonds": 0}, "structure_from_the_learned_potentials": {"cell_angstrom": [10.5, 10.5, 29.0], "elements": "O O Si O Si Si Si O O O O Si O O O O O O O Si O Si O Si O Si Si O O Si O Si O O O O O Si O O Si O Si Si O O Si O O O O Si Si O O O Si O Si O O O O O O O O Si O Si Si O O O O O Hf O O Hf Hf Hf O O Hf O O O O O Hf O O Hf Hf Hf Hf O O O O O Hf O Hf O O O Hf O O O O O O O Hf Hf Hf Hf Hf O Hf Hf O O O O O O Hf O O Hf O O O Hf O O Hf O O O Nb O O Nb O O O O Nb O O O O Nb", "tags": "10101110010010010110101010010010010000111011101000000100111001110110001011212111111121122221121212111121122121122222111111212111111121111221111111111111111111", "positions_angstrom": [[3.544, 1.391, 10.231], [4.858, 1.587, 7.85], [4.958, 6.876, 9.706], [4.294, 5.002, 6.928], [9.672, 3.95, 14.76], [8.72, 0.148, 13.874], [3.259, 5.806, 12.113], [9.667, 4.363, 6.332], [8.791, 8.791, 8.476], [8.08, 9.186, 14.23], [9.619, 6.216, 7.996], [8.195, 3.984, 6.953], [4.236, 2.369, 12.585], [8.882, 0.385, 5.381], [7.023, 5.058, 6.597], [10.334, 3.756, 10.592], [2.601, 3.229, 6.116], [3.103, 10.492, 12.264], [9.219, 0.452, 12.37], [2.325, 1.642, 6.217], [4.151, 5.959, 10.762], [7.65, 1.052, 6.227], [5.44, 9.066, 12.742], [9.894, 7.629, 8.732], [6.987, 10.44, 11.082], [5.708, 5.776, 7.185], [1.197, 8.036, 6.456], [9.587, 6.747, 12.813], [0.794, 8.129, 8.054], [0.125, 5.529, 6.902], [5.598, 8.225, 10.31], [8.999, 10.402, 8.481], [2.305, 1.253, 7.82], [5.099, 5.414, 16.26], [0.942, 1.291, 5.474], [7.701, 0.554, 7.779], [5.988, 5.991, 8.772], [3.509, 1.893, 8.727], [9.288, 0.519, 9.906], [7.682, 7.875, 11.608], [4.37, 3.49, 13.75], [0.524, 9.231, 5.604], [6.467, 8.932, 11.465], [3.096, 1.543, 11.776], [10.289, 3.753, 13.247], [8.339, 3.732, 8.55], [0.785, 3.722, 11.933], [3.242, 3.494, 8.737], [4.696, 9.592, 7.293], [5.389, 7.23, 6.523], [7.774, 2.646, 6.174], [4.857, 0.524, 6.592], [4.173, 8.086, 7.201], [8.285, 5.302, 10.835], [3.883, 7.493, 8.694], [3.593, 0.827, 5.608], [8.731, 3.846, 10.178], [8.277, 3.2, 15.162], [8.858, 6.764, 11.388], [1.544, 5.079, 7.562], [6.196, 0.616, 5.693], [1.68, 2.35, 11.918], [0.4, 3.813, 15.783], [9.937, 7.331, 10.309], [0.556, 6.672, 5.835], [8.025, 2.534, 10.924], [4.239, 4.994, 13.121], [10.387, 0.167, 5.961], [2.803, 8.039, 6.34], [2.924, 4.26, 7.332], [8.306, 0.923, 11.113], [10.269, 0.291, 7.571], [5.024, 2.616, 20.291], [8.512, 1.008, 20.833], [6.136, 4.479, 21.795], [7.681, 9.732, 19.22], [1.862, 6.225, 22.772], [5.076, 6.28, 20.258], [2.596, 9.779, 20.88], [1.255, 6.317, 19.239], [6.872, 4.927, 15.348], [3.289, 7.375, 16.635], [2.977, 7.943, 19.095], [8.543, 7.925, 20.805], [9.547, 0.976, 22.55], [7.996, 1.168, 16.96], [2.586, 3.116, 17.638], [6.135, 0.978, 21.802], [8.333, 2.726, 22.897], [3.191, 7.977, 22.733], [7.024, 6.231, 21.177], [2.262, 9.86, 14.541], [4.481, 4.434, 18.815], [1.862, 9.722, 22.776], [4.048, 8.028, 20.824], [7.025, 2.727, 21.177], [1.214, 2.55, 19.097], [8.331, 6.22, 22.892], [7.419, 6.364, 19.194], [9.022, 5.428, 15.056], [5.951, 10.458, 15.786], [3.206, 3.288, 14.83], [9.549, 4.477, 22.537], [2.374, 5.8, 17.679], [5.767, 5.875, 18.108], [3.187, 0.974, 22.723], [0.11, 2.718, 21.834], [1.965, 8.767, 17.008], [7.025, 9.728, 21.18], [8.54, 4.561, 20.78], [2.611, 6.061, 20.882], [8.33, 9.722, 22.903], [0.109, 6.224, 21.836], [0.109, 9.722, 21.845], [6.134, 7.978, 21.804], [0.822, 4.472, 23.61], [4.166, 4.499, 20.963], [4.138, 0.855, 20.968], [6.349, 8.496, 15.763], [2.204, 4.499, 16.004], [8.906, 4.395, 18.747], [4.326, 8.318, 15.032], [9.547, 7.977, 22.546], [8.92, 8.062, 18.64], [3.189, 4.478, 22.722], [0.038, 8.342, 15.375], [6.915, 6.836, 14.642], [0.472, 0.804, 19.677], [8.0, 7.967, 16.78], [7.536, 2.776, 19.261], [9.04, 7.393, 14.604], [5.085, 9.702, 20.345], [0.822, 0.977, 23.619], [8.953, 0.86, 18.77], [5.385, 2.34, 16.914], [1.41, 0.668, 17.183], [2.582, 2.847, 20.815], [1.861, 2.723, 22.77], [0.82, 7.971, 23.617], [9.95, 9.735, 17.888], [1.537, 9.682, 18.839], [9.977, 0.486, 14.842], [9.886, 2.687, 18.221], [3.388, 1.034, 19.003], [4.284, 2.588, 18.296], [0.6, 4.404, 19.57], [7.423, 1.109, 13.963], [0.873, 10.025, 15.78], [5.841, 3.361, 14.457], [0.407, 8.137, 19.513], [9.862, 6.194, 18.284], [1.855, 4.985, 11.94], [6.826, 1.607, 15.679], [3.0, 7.383, 12.582], [7.364, 4.762, 17.301], [5.263, 7.726, 17.395], [2.459, 6.253, 15.209], [3.594, 8.989, 13.356]]}, "structure_after_r2SCAN": {"cell_angstrom": [10.5, 10.5, 29.0], "elements": "O O Si O Si Si Si O O O O Si O O O O O O O Si O Si O Si O Si Si O O Si O Si O O O O O Si O O Si O Si Si O O Si O O O O Si Si O O O Si O Si O O O O O O O O Si O Si Si O O O O O Hf O O Hf Hf Hf O O Hf O O O O O Hf O O Hf Hf Hf Hf O O O O O Hf O Hf O O O Hf O O O O O O O Hf Hf Hf Hf Hf O Hf Hf O O O O O O Hf O O Hf O O O Hf O O Hf O O O Nb O O Nb O O O O Nb O O O O Nb", "tags": "10101110010010010110101010010010010000111011101000000100111001110110001011212111111121122221121212111121122121122222111111212111111121111221111111111111111111", "positions_angstrom": [[3.575, 1.333, 10.211], [4.858, 1.587, 7.85], [4.952, 6.859, 9.707], [4.294, 5.002, 6.928], [9.806, 3.811, 14.755], [8.846, 0.027, 13.859], [3.313, 5.704, 12.104], [9.667, 4.363, 6.332], [8.791, 8.791, 8.476], [8.225, 9.056, 14.214], [9.619, 6.216, 7.996], [8.195, 3.984, 6.953], [4.318, 2.243, 12.566], [8.882, 0.385, 5.381], [7.023, 5.058, 6.597], [10.383, 3.651, 10.579], [2.601, 3.229, 6.116], [3.186, 10.374, 12.264], [9.314, 0.383, 12.357], [2.325, 1.642, 6.217], [4.145, 5.908, 10.73], [7.65, 1.052, 6.227], [5.532, 8.963, 12.82], [9.894, 7.629, 8.732], [7.049, 10.355, 11.141], [5.708, 5.776, 7.185], [1.197, 8.036, 6.456], [9.682, 6.686, 12.794], [0.794, 8.129, 8.054], [0.125, 5.529, 6.902], [5.594, 8.184, 10.36], [8.999, 10.402, 8.481], [2.305, 1.253, 7.82], [5.259, 5.254, 16.268], [0.942, 1.291, 5.474], [7.701, 0.554, 7.779], [5.988, 5.991, 8.772], [3.509, 1.893, 8.727], [9.308, 0.498, 9.906], [7.704, 7.766, 11.627], [4.495, 3.379, 13.707], [0.524, 9.231, 5.604], [6.513, 8.85, 11.504], [3.164, 1.43, 11.767], [10.375, 3.613, 13.233], [8.339, 3.732, 8.55], [0.852, 3.604, 11.908], [3.242, 3.494, 8.737], [4.696, 9.592, 7.293], [5.389, 7.23, 6.523], [7.774, 2.646, 6.174], [4.857, 0.524, 6.592], [4.173, 8.086, 7.201], [8.362, 5.235, 10.85], [3.883, 7.493, 8.694], [3.593, 0.827, 5.608], [8.773, 3.781, 10.176], [8.431, 3.042, 15.192], [8.915, 6.703, 11.387], [1.544, 5.079, 7.562], [6.196, 0.616, 5.693], [1.746, 2.233, 11.915], [0.552, 3.713, 15.766], [9.956, 7.322, 10.305], [0.556, 6.672, 5.835], [8.056, 2.48, 10.939], [4.328, 4.873, 13.062], [10.387, 0.167, 5.961], [2.803, 8.039, 6.34], [2.924, 4.26, 7.332], [8.349, 0.867, 11.138], [10.269, 0.291, 7.571], [5.23, 2.464, 20.29], [8.703, 0.864, 20.826], [6.339, 4.324, 21.788], [7.882, 9.574, 19.225], [2.064, 6.07, 22.765], [5.274, 6.125, 20.265], [2.799, 9.625, 20.881], [1.429, 6.163, 19.256], [7.013, 4.785, 15.322], [3.435, 7.256, 16.665], [3.168, 7.806, 19.089], [8.739, 7.763, 20.799], [9.749, 0.822, 22.543], [8.163, 0.999, 16.977], [2.782, 2.981, 17.642], [6.337, 0.823, 21.795], [8.535, 2.571, 22.889], [3.394, 7.822, 22.726], [7.227, 6.076, 21.17], [2.35, 9.728, 14.572], [4.679, 4.281, 18.819], [2.064, 9.567, 22.768], [4.248, 7.874, 20.819], [7.228, 2.573, 21.17], [1.394, 2.378, 19.069], [8.533, 6.066, 22.885], [7.61, 6.213, 19.19], [9.147, 5.288, 15.019], [6.097, 10.324, 15.793], [3.365, 3.182, 14.827], [9.751, 4.322, 22.53], [2.559, 5.657, 17.711], [5.952, 5.731, 18.091], [3.39, 0.82, 22.716], [0.312, 2.564, 21.826], [2.112, 8.646, 17.022], [7.227, 9.574, 21.173], [8.747, 4.414, 20.769], [2.812, 5.919, 20.88], [8.533, 9.568, 22.896], [0.312, 6.069, 21.829], [0.311, 9.568, 21.838], [6.337, 7.824, 21.797], [1.024, 4.317, 23.603], [4.372, 4.347, 20.961], [4.344, 0.704, 20.966], [6.471, 8.354, 15.742], [2.368, 4.367, 16.021], [9.089, 4.248, 18.73], [4.43, 8.217, 15.067], [9.749, 7.822, 22.538], [9.101, 7.906, 18.614], [3.392, 4.324, 22.715], [0.16, 8.216, 15.418], [7.05, 6.704, 14.643], [0.65, 0.645, 19.688], [8.131, 7.826, 16.783], [7.717, 2.645, 19.255], [9.177, 7.267, 14.611], [5.288, 9.546, 20.34], [1.024, 0.822, 23.612], [9.147, 0.705, 18.758], [5.559, 2.256, 16.879], [1.559, 0.562, 17.228], [2.784, 2.678, 20.806], [2.063, 2.569, 22.763], [1.023, 7.816, 23.61], [10.126, 9.587, 17.85], [1.736, 9.528, 18.854], [10.095, 0.356, 14.846], [10.067, 2.532, 18.216], [3.609, 0.872, 18.988], [4.475, 2.442, 18.293], [0.789, 4.243, 19.554], [7.541, 0.982, 13.966], [0.968, 9.907, 15.834], [5.984, 3.265, 14.381], [0.586, 7.998, 19.516], [10.052, 6.048, 18.28], [1.912, 4.875, 11.936], [6.989, 1.462, 15.7], [3.07, 7.265, 12.642], [7.548, 4.643, 17.283], [5.424, 7.574, 17.397], [2.607, 6.122, 15.247], [3.674, 8.883, 13.387]]}, "run_times": ["melt and quench of 2 cells with the learned potential PET-MAD, 64 runs (158 atoms): 1,985 to 5,702 s each on 4 vCPUs (AMD EPYC, Intel Xeon).", "r²SCAN relaxation, 128 runs (158 atoms): 85 to 743 s each on 16 vCPUs (AMD EPYC, Intel Xeon).", "HSE06 single point, 4 runs (158 atoms): 402 to 542 s each on 16 vCPUs (AMD EPYC)."]}